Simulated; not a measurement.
{"formula": "InAm2SbO7", "space_group": "Imma", "property": "refractive index and optical absorption", "method": {"name": "r²SCAN by independent particles, moved to HSE06's gap, without excitons, local fields, phonons or spin–orbit coupling", "program": "dft", "known_error": "We have no test on magnets, and in our tests on 54 other crystals with direct gaps over 1.2 eV, it missed the refractive index measured below the gap by 3% on average."}, "notes": ["Spin–orbit coupling, which is left out, splits a partly filled f shell, and may change the gap and this spectrum markedly.", "The onsets share the error of HSE06's gap. We have no test on such magnets, and in our tests on four magnetic dioxides of actinides HSE06 missed the measured gap by 0.3 eV on average.", "The remaining notes are on the crystal's structure and ground state.", "Nearly all the compounds of Am from which the hull is built are copies of like elements' compounds, so a missing competing phase is likelier than usual.", "A partly filled 5f shell has several states in r²SCAN, and a calculation can end in one that is up to 0.1 eV per atom above the lowest, with another gap and another ranking of the magnetic orders. In our tests against measurement, r²SCAN bound trivalent americium too weakly, by about 0.8 eV for each Am atom, and tetravalent by 0.4. So it can make americium divalent where it really isn't.", "The ground state's moments on americium are the spins alone, without the orbital moments that spin–orbit coupling brings. In trivalent americium, the usual kind, the orbital moment cancels the spin, so americium may really have no moment.", "r²SCAN puts the filled 5f levels of americium too high and the empty ones too low, so the real gap may be much wider than r²SCAN's, as it was by 1.5 to 2 eV in our tests of three dioxides.", "The ground state's two gaps alone don't show whether spin–orbit coupling has inverted the bands.", "r²SCAN can choose the wrong magnetic order, or give one to a crystal that really has none."], "caution": "Some of these results are doubtful; see the notes after them.", "values": {"refractive_index_at_long_wavelengths": 2.11, "electronic_permittivity": 4.46, "refractive_index_at_589_nm": 2.28, "refractive_index_at_589_nm_by_polarisation": {"along a": 2.32, "along b": 2.25, "along c": 2.27}, "birefringence_at_long_wavelengths": 0.031, "birefringence_at_589_nm": 0.07, "abbe_number": null, "onset_of_direct_absorption_at_1_per_μm_eV": 2.28, "onset_above_band_gap_eV": 0.1, "onset_of_direct_absorption_at_10_per_μm_eV": 2.69, "direct_absorption_at_589_nm_per_μm": 0, "efficiency_of_an_ideal_solar_cell_0.5_μm_thick_by_direct_absorption_percent": 16.3}, "structure": {"cell": {"a": 7.402, "b": 7.589, "c": 10.595}, "sites": [["In", "4c", 0.25, 0.25, 0.25], ["Am", "4a", 0, 0, 0], ["Am", "4d", 0.25, 0.25, 0.75], ["Sb", "4b", 0, 0, 0.5], ["O", "4e", 0, 0.25, 0.1474], ["O", "4e", 0, 0.25, 0.565], ["O", "4e", 0, 0.25, 0.8721], ["O", "16j", 0.1974, 0.0287, 0.376]], "relaxed_in": "r²SCAN", "starting_structure": "a guess, made by putting other elements into another crystal's structure, with its cell estimated from like compounds, by learned potentials and a fit to DFT's volumes"}, "ground_state": {"method": "r²SCAN", "program": "dft", "energy_above_hull_meV_per_atom": 0, "magnetic_order": "ferromagnetic"}, "notes_on_the_results": {"notes": ["Every transition is moved up by 1.86 eV, which makes the least direct gap 2.18 eV, as in HSE06. That is also its band gap.", "The transition across r²SCAN's least direct gap, at Γ, is forbidden or nearly so: its Kane energy 2|p|²/m is under 0.01 eV. No transition at that point up to 3.0 eV higher has a mean Kane energy of 1 eV.", "The polarisations' onsets lie close together: their spread, from where one reaches 1 per μm to where all do, is 0.07 eV.", "Up to 9 eV, the mean ε₂, smoothed by 0.1 eV, has peaks of 2.4 at 2.8 eV, 1.7 at 3.2 eV and 2.7 at 5.9 eV.", "The mean index rises by 0.2277 from 656 to 486 nm, for an Abbe number of 5.6, which doesn't count, since the crystal absorbs at or near those wavelengths.", "Sunlight (AM1.5G) offers 11.0 mA/cm² above the band gap of 2.18 eV, of which a film 500 nm thick on a mirror, with no reflection at its front, absorbs 9.4. With only the radiative loss of a perfect absorber with that gap, a film's efficiency would be 16.3%. That is as uncertain as the absorption near the edge.", "The shift exceeds the gap that it corrects, so the strength of the absorption near the edge is uncertain. Where that absorption is strong, the index is uncertain too, even at long wavelengths. In a magnet one shift for all transitions is crude, and those within an ion's own shell, which colour many such crystals, are missing. With Am, spin–orbit coupling could lower the edge by anything from almost nothing to about 1.2 eV, and no value from this spectrum is corrected for that. If p, d or f levels of Am and Sb form a band edge, spin–orbit coupling mixes them, which can brighten a weak or forbidden transition, though not one that parity forbids. r²SCAN misplaces the f levels of Am, so the transitions from or to them are unreliable."]}, "run_times": {"this_property": ["HSE06 single point with band energies, 2 runs (22 atoms, 3×3×3 k-mesh, bands at 5 k-points, spin-polarised): 6.7 to 9.2 min each on 16 vCPUs (Intel Xeon).", "PBEsol+U single point, 2 runs (22 atoms, 2×2×2 k-mesh, spin-polarised): 19 to 25 s each on 4 vCPUs (Intel Xeon).", "PBEsol+U search for the lowest filling of the orbitals (22 atoms, 2×2×2 k-mesh, spin-polarised, light settings): 26 s on 4 vCPUs (Intel Xeon).", "r²SCAN single point with independent-particle optics, 2 runs (22 atoms, 128 k-points, spin-polarised): 42 s (1 k-point for the optics, 74 empty bands) and 11 min (113 empty bands, k·p interpolation between the k-points) on 16 vCPUs.", "Together these used 7.5 vCPU-hours."]}}